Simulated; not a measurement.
{"formula": "C18H16FNO", "space_group": "P2_1", "property": "refractive index and optical absorption", "method": {"name": "r²SCAN+rVV10 by independent particles, moved to HSE06's gap, without excitons, local fields, phonons or spin–orbit coupling", "program": "dft", "known_error": "In our tests on three crystals of molecules or rare-gas atoms the refractive index was 6 to 9% too high, partly because their relaxed cells are denser than the measured ones."}, "notes": ["Local fields, which are strong in a molecule or a molecular ion, would lower the index most along its bonds, and can halve the birefringence, though they hardly changed a carbonate's.", "The onsets rest on HSE06's gap, which is too narrow in such crystals, and leave out excitons, which lower a real edge and so take back much of that error, or reverse it. In our two tests, that gap lay 0.3 and 0.4 eV above the measured edge of absorption.", "The remaining notes are on the crystal's structure and ground state.", "In a crystal of molecules, the gap in r²SCAN+rVV10 was typically 35 to 45% narrower than by G₀W₀ in our tests."], "values": {"refractive_index_at_long_wavelengths": 1.79, "electronic_permittivity": 3.2, "refractive_index_at_589_nm": 1.85, "refractive_index_at_589_nm_by_polarisation": {"along b": 1.73, "nearly perpendicular to the bc plane": 1.77, "at 4° from c": 2.02}, "birefringence_at_long_wavelengths": 0.24, "birefringence_at_589_nm": 0.292, "abbe_number": 19, "onset_of_direct_absorption_at_1_per_μm_eV": 4.07, "onset_above_band_gap_eV": 0.0, "onset_of_direct_absorption_at_10_per_μm_eV": 4.2, "direct_absorption_at_589_nm_per_μm": 0, "efficiency_of_an_ideal_solar_cell_0.5_μm_thick_by_direct_absorption_percent": 0.0}, "structure": {"cell": {"a": 5.286, "b": 7.862, "c": 16.139, "beta": 95.69}, "sites": [["C", "2a", 0.015, -0.0064, 0.4665], ["C", "2a", 0.0158, 0.4575, 0.2307], ["C", "2a", 0.0382, 0.8552, 0.1688], ["C", "2a", 0.0468, 0.9123, 0.3207], ["C", "2a", 0.06, 0.5475, 0.1594], ["C", "2a", 0.1021, -0.0064, 0.5506], ["C", "2a", 0.1451, 0.7636, 0.0335], ["C", "2a", 0.1497, 0.91, 0.4081], ["C", "2a", 0.152, 0.8426, 0.2568], ["C", "2a", 0.169, 0.3206, 0.2572], ["C", "2a", 0.2339, 0.8851, 0.1047], ["C", "2a", 0.2545, 0.5, 0.1113], ["C", "2a", 0.2978, 0.5999, 0.0346], ["C", "2a", 0.3264, 0.9097, 0.5779], ["C", "2a", 0.3764, 0.8266, 0.4366], ["C", "2a", 0.3617, 0.2759, 0.2092], ["C", "2a", 0.4044, 0.3601, 0.1367], ["C", "2a", 0.4629, 0.8261, 0.5205], ["H", "2a", -0.0067, 0.0593, 0.5943], ["H", "2a", 0.1083, 0.4539, 0.8366], ["H", "2a", 0.139, 0.9976, 0.7347], ["H", "2a", 0.1322, 0.4804, 0.6923], ["H", "2a", 0.1609, 0.5586, 0.5543], ["H", "2a", 0.1257, 0.825, 0.9725], ["H", "2a", 0.1405, 0.2504, 0.3132], ["H", "2a", 0.231, 1.0173, 0.0842], ["H", "2a", 0.2391, 0.5234, 0.9792], ["H", "2a", 0.3315, 0.7745, 0.2667], ["H", "2a", 0.3968, 0.9087, 0.6433], ["H", "2a", 0.3622, 0.2598, 0.4591], ["H", "2a", 0.4266, 0.854, 0.1312], ["H", "2a", 0.4419, 0.8195, 0.8983], ["H", "2a", 0.4861, 0.7605, 0.3933], ["H", "2a", 0.4999, 0.6275, 0.0337], ["O", "2a", 0.1115, 0.218, 0.95], ["N", "2a", 0.0952, 0.1946, 0.8614], ["F", "2a", 0.4823, 0.6455, 0.7655]], "relaxed_in": "r²SCAN+rVV10", "starting_structure": "a measured one from the Crystallography Open Database"}, "ground_state": {"method": "r²SCAN+rVV10", "program": "dft", "energy_above_hull_meV_per_atom": 263, "magnetic_order": "none"}, "notes_on_the_results": {"notes": ["Every transition is moved up by 0.74 eV, which makes the least direct gap 4.07 eV, as in HSE06. That is also its band gap.", "The transition across r²SCAN+rVV10's least direct gap, at Γ, is allowed: its Kane energy 2|p|²/m is 1.15 eV, as a mean over polarisations. That is summed over the 2 transitions within about 0.03 eV of the lowest.", "Some polarisation reaches 1 per μm at 4.07 eV, and at 4.32 eV all of them do, a spread of 0.25 eV. The first polarisation lies at 27° from c and the last at 7° from a, 76° apart.", "Up to 11 eV, the mean ε₂, smoothed by 0.1 eV, has 5 peaks, of which the lowest in energy and the most prominent are 4.2 at 4.5 eV, 4.0 at 5.3 eV, 3.4 at 6.2 eV and 1.1 at 7.4 eV."]}, "run_times": {"this_property": ["HSE06 single point with band energies (74 atoms, 8 k-points, bands at 4 k-points): 29 s on 16 vCPUs (AMD EPYC).", "r²SCAN+rVV10 single point with independent-particle optics (74 atoms, 30 k-points, 275 bands, k·p interpolation between the k-points): 89 s on 16 vCPUs (Intel Xeon).", "r²SCAN+rVV10 single point with independent-particle optics (74 atoms, 30 k-points, 1 k-point for the optics, 101 empty bands): 54 s on 16 vCPUs (Intel Xeon).", "Together these used 46 vCPU-minutes."]}}